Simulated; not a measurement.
{"formula": "Rb2AgInCl6", "space_group": "Fm-3m", "property": "orbital make-up of the electronic states", "method": {"name": "r²SCAN+rVV10, with Löwdin's projections of the states", "program": "our DFT code", "known_error": "In our tests on 61 crystals, our DFT code and VASP agreed within 0.05 eV on a centre and 1 point on a share nine times in ten, but another choice of orbitals often changes a share by 10 to 60% of itself, and typically moves a centre by 0.1 eV, or by 0.3 for an early metal's d and 0.7 for a metal's p."}, "notes": ["Our DFT code projects the states on free atoms' orbitals, made orthogonal by Löwdin's method, and our own script averages over energy, so counts and shares are approximate.", "A shell's centre is the mean energy of the middle 80% of its filled states, over all its element's atoms, and its marks are the means around their 10% and 90% points. Its count includes its share of the bonds, so a formally empty shell has one too.", "Energies are from the valence-band top, and states are counted down to −12 eV, or −17 for Rb 4p, In 5s, In 5p and Cl 3p. A shell may have gaps between its marks, so its centre is a mean and needn't be a level. Weight in a distant band can pull a mark far out, and the centre too.", "The shares of the highest filled and the lowest empty state are means over any states that are degenerate with them. Those within 0.3 eV can differ, since a flatter band nearby can outweigh that state.", "These states are calculated without spin–orbit coupling, which would split In 5p and Rb 4p.", "The remaining notes are on the crystal's structure and ground state.", "r²SCAN+rVV10 puts Cu's and Ag's filled d levels too high, so such a compound's gap is typically 1 to 2 eV too narrow, and can close."], "caution": "Some of these results are doubtful; see the notes after them.", "structure": {"cell": {"a": 10.332}, "sites": [["Rb", "8c", 0.25, 0.25, 0.25], ["Ag", "4a", 0, 0, 0], ["In", "4b", 0.5, 0.5, 0.5], ["Cl", "24e", 0.2567, 0, 0]], "relaxed_in": "r²SCAN+rVV10", "starting_structure": "a calculated one from the Materials Project"}, "values": {"filled_shells": {"Rb 4p": {"electrons_per_atom": 6.0, "centre_eV": -9.79, "lower_mark_eV": -9.8, "upper_mark_eV": -9.8}, "Ag 4d": {"electrons_per_atom": 9.9, "centre_eV": -2.0, "lower_mark_eV": -3.6, "upper_mark_eV": -0.6}, "In 5s": {"electrons_per_atom": 0.8, "centre_eV": -7.31, "lower_mark_eV": -15.2, "upper_mark_eV": -3.3}, "In 5p": {"electrons_per_atom": 1.4, "centre_eV": null, "lower_mark_eV": null, "upper_mark_eV": -2.3}, "Cl 3p": {"electrons_per_atom": 5.6, "centre_eV": -2.43, "lower_mark_eV": -4.4, "upper_mark_eV": -1.2}}, "shares_within_0.3_eV_of_the_valence_band_top_percent": {"Cl 3p": 49, "Ag 4d": 47, "In 5p": 1, "the rest": 3}, "shares_within_0.3_eV_of_the_conduction_band_bottom_percent": {"In 5s": 42, "Cl 3p": 12, "the rest": 46}, "shares_of_the_highest_filled_state_percent": {"Cl 3p": 53, "Ag 4d": 45, "the rest": 2}, "shares_of_the_lowest_empty_state_percent": {"In 5s": 43, "Cl 3p": 8, "the rest": 49}}, "ground_state": {"method": "r²SCAN+rVV10", "program": "our DFT code", "energy_above_hull_meV_per_atom": 1, "magnetic_order": "none"}, "notes_on_the_results": {"notes": ["Part of In 5p lies far down, among the s bands, which pull its lower mark down to −14.8 eV, and can pull its centre too, which comes out at −8.43 eV, so neither is given as a value.", "The highest energy at which Rb 4p holds most of the states is −9.77 eV, and the next band begins 3.35 eV above that.", "The rest of the states lies in shells that aren't named, such as most elements' outer s, or in no orbital, as between the atoms. At the conduction-band bottom it is so large that the named shells are a poor description. Most metals' empty p shells aren't projected on, so their neighbours' counts and shares take in part of that weight."]}, "run_times": {"this_property": ["Our DFT code, r²SCAN+rVV10 single point with density of states (10 atoms, 5×5×5 k-mesh, 10×10×10 k-mesh for the density of states): 5 s on 16 vCPUs (AMD EPYC)."]}}